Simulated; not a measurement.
{"material": "amorphous SiO₂/largely crystalline HfO₂ with an oxide layer of 75% Ag and 25% Be", "family": "dipole layers between amorphous silica and largely crystalline hafnia", "design": {"dopant": "Be", "codopant": "Ag", "share": 75}, "added_cations_1e14_per_cm2": {"Ag": 5.44, "Be": 1.81}, "method": "Learned potentials made this structure. NEP89 quenched the two films, and PET-MAD relaxed them, and then, with every mass set to 25 u, melted the middle of the stack at 5000 K, held it at 3200 K for 4.5 ps, cooled it to 1400 K in 9 ps and then to 100 K, and relaxed it. r²SCAN at 500 eV (PAW, Γ point, dipole correction) then relaxed it for up to 12 steps, towards 0.12 eV/Å. Atoms tagged 0 stayed where the potentials put them, and those tagged 2 moved as one body. The undoped stacks' and crystalline oxides' values were calculated beforehand in the DFT code, with the same PAW files. A threshold shift is the vacuum step of a blank, which is the same stack with a layer of HfO₂, less this stack's.", "check_against_measurements": "This method missed its check: for six elements, differences between mean shifts were 0.32 V off, where 0.25 was allowed and predicting no change gives 0.44. That supports a large change's direction, and not its size. The other quantities are unchecked. No measured shift was compared for Ag. No measured shift was compared for Be.", "limits": "There is no silicon channel, gate metal or fixed charge, and the layer was put at the interface by hand. The potentials have no explicit long-range electrostatics. PET-MAD's energies favour large dipoles more than r²SCAN's do, so it probably exaggerates differences between layers. The slab's free faces can set its gap. The melt's height is fixed by an assumed volume for each oxide, which the added thickness mostly repeats.", "note": "This is one small glass. Its step scatters from glass to glass by 0.6 to 1.2 V, depending on the layer, so only the mean of many is a prediction. A state's shares are as the DFT code divides it among the atoms, and another division would give other shares.", "zero_of_the_shifts": "The blank only adds HfO₂ to HfO₂, which should shift nothing, yet its vacuum step lies 0.26 ± 0.05 V from that of the stack with no layer, for an unknown cause. So the zero of these shifts is unsure by about that much, and those from the blank were mostly more negative than the measured ones.", "threshold_shift_of_all_cells_V": {"mean": -0.872, "standard_error": 0.078, "cells": 122, "mean_from_the_stack_with_no_layer": -0.612}, "r2SCAN": {"vacuum_step_hafnia_less_silica_eV": -1.351, "slab_gap_eV": 1.081, "highest_filled_state_shares": {"O": 0.46, "Si": 0.0, "Hf": 0.02, "Ag": 0.52, "Be": 0.0}, "lowest_empty_state_shares": {"O": 0.32, "Si": 0.01, "Hf": 0.03, "Ag": 0.63, "Be": 0.0}, "threshold_shift_V": -0.573, "largest_force_left_eV_per_angstrom": 0.313, "dopants": {"Ag": {"effective_coordination_number": 3.24, "oxygen_bond_angstrom": 2.338, "share_of_its_oxygens_on_Si": 0.53, "share_of_its_oxygens_on_Hf": 0.63}, "Be": {"effective_coordination_number": 3.23, "oxygen_bond_angstrom": 1.551, "share_of_its_oxygens_on_Si": 0.67, "share_of_its_oxygens_on_Hf": 0.5}}, "Si_O_Si_bridges": 44, "oxygens_on_one_Si": 8, "O_O_bonds": 0}, "structure_from_the_learned_potentials": {"cell_angstrom": [10.5, 10.5, 28.0], "elements": "O O O O O Si O Si O O O O Si O Si O Si O Si O O O O Si O Si Si Si O Si O O O Si O Si Si O Si Si O O Si O O Si O Si O O O O O O O Si Si O O O O Si O O O O O O Si O O Si O O O O Hf O Hf Hf Hf Hf O O O O O O O Hf O O O O O O Hf O Hf Hf O O O O O O Hf O O O O Hf O Hf O O O Hf O Hf O O O O Hf O O O O O Hf Hf Hf O O Hf Hf O O Hf O Hf Hf Hf Ag O Ag Be O O Be Ag Ag O Ag O Ag", "tags": "1110100010101001100111111110100100011111110100100011001110100000010000101121112222212122212111212212111121221121212122222211221222121111121121121111111111111", "positions_angstrom": [[3.982, 1.955, 10.043], [2.541, 7.672, 9.75], [8.578, 6.374, 11.94], [7.817, 4.798, 7.901], [10.491, 4.394, 12.087], [1.522, 1.25, 6.15], [5.402, 3.393, 7.644], [4.64, 0.647, 6.281], [3.279, 6.005, 11.696], [2.52, 8.545, 5.33], [4.258, 4.755, 9.65], [1.077, 5.396, 6.63], [4.403, 0.535, 9.365], [9.558, 6.74, 7.862], [8.636, 4.002, 6.744], [9.688, 0.896, 9.447], [2.343, 7.334, 11.338], [3.071, 0.876, 6.036], [10.462, 2.067, 8.503], [5.773, 10.118, 12.947], [2.814, 8.456, 12.344], [5.937, 5.879, 11.496], [2.287, 10.333, 16.612], [10.042, 5.789, 11.392], [5.484, 10.273, 10.297], [10.295, 9.278, 13.486], [2.283, 9.54, 15.148], [1.106, 8.886, 6.047], [7.505, 6.737, 9.557], [4.436, 5.568, 5.649], [0.708, 10.421, 5.587], [0.565, 3.029, 9.68], [4.964, 9.688, 5.647], [10.241, 6.297, 6.442], [1.336, 2.779, 5.544], [6.504, 9.94, 11.512], [4.519, 5.114, 11.199], [9.007, 9.842, 14.349], [3.601, 2.407, 11.573], [9.428, 0.544, 11.073], [0.767, 6.81, 11.368], [9.613, 5.236, 9.924], [2.011, 4.146, 6.177], [10.114, 9.78, 11.892], [1.316, 8.785, 7.674], [4.153, 4.334, 8.128], [2.045, 2.902, 11.764], [5.995, 3.208, 6.119], [0.04, 7.7, 5.664], [4.352, 5.691, 7.269], [0.007, 7.702, 13.786], [9.498, 5.883, 15.478], [7.597, 3.036, 6.014], [9.241, 5.176, 5.775], [3.022, 10.196, 9.25], [0.511, 3.062, 11.295], [7.197, 6.837, 11.132], [9.753, 3.099, 7.485], [6.923, 8.363, 11.51], [5.626, 4.54, 5.254], [3.855, 8.33, 7.569], [4.02, 8.399, 5.939], [4.667, 7.1, 5.203], [5.421, 1.825, 5.515], [1.115, 1.322, 7.695], [3.713, 1.228, 12.592], [2.792, 3.655, 7.53], [5.012, 0.698, 7.865], [2.661, 8.774, 8.591], [3.067, 4.83, 5.135], [4.527, 3.691, 11.966], [8.626, 5.834, 8.83], [5.154, 8.478, 18.646], [10.37, 3.068, 18.055], [2.157, 2.148, 22.864], [7.589, 2.681, 18.636], [3.861, 10.13, 18.574], [5.596, 5.871, 19.276], [7.406, 8.546, 22.437], [2.155, 5.959, 21.342], [0.406, 8.547, 22.44], [0.406, 3.295, 22.439], [7.407, 7.073, 21.049], [9.047, 5.516, 19.049], [0.406, 9.797, 20.855], [0.1, 1.61, 15.814], [0.407, 1.824, 21.049], [5.657, 7.401, 22.863], [0.407, 4.547, 20.857], [7.006, 4.505, 18.654], [9.154, 9.84, 22.81], [4.038, 6.024, 16.948], [5.374, 3.443, 17.343], [2.218, 5.89, 19.332], [9.155, 2.148, 22.863], [7.344, 8.054, 17.002], [3.907, 8.546, 22.44], [7.405, 1.823, 21.049], [6.447, 1.625, 17.445], [5.655, 5.959, 21.341], [5.688, 0.471, 19.238], [4.78, 0.459, 16.92], [7.472, 5.352, 16.966], [1.094, 10.05, 14.163], [2.156, 7.399, 22.865], [2.267, 3.642, 18.016], [5.655, 0.71, 21.339], [9.156, 7.399, 22.865], [10.166, 8.609, 16.629], [2.49, 8.505, 18.629], [3.904, 4.545, 20.858], [0.427, 8.949, 18.467], [7.406, 9.796, 20.853], [3.863, 6.874, 18.689], [3.904, 9.796, 20.856], [2.332, 0.843, 19.13], [2.154, 9.841, 22.813], [2.155, 0.71, 21.34], [0.406, 7.074, 21.05], [9.156, 0.711, 21.338], [5.656, 2.15, 22.864], [5.655, 4.591, 22.815], [2.095, 4.958, 15.301], [10.426, 0.287, 18.069], [7.406, 3.295, 22.44], [3.906, 1.823, 21.05], [9.088, 8.222, 19.007], [3.906, 7.072, 21.053], [7.404, 4.546, 20.856], [2.153, 4.59, 22.816], [9.222, 0.233, 16.192], [9.156, 5.96, 21.34], [8.921, 6.781, 17.263], [10.042, 1.866, 11.822], [3.698, 10.222, 14.646], [3.485, 4.076, 16.574], [7.143, 9.049, 18.796], [9.155, 4.589, 22.813], [2.382, 7.964, 15.362], [0.928, 6.543, 15.381], [5.656, 9.841, 22.812], [1.312, 1.772, 17.48], [0.573, 4.749, 18.739], [3.906, 3.295, 22.441], [4.408, 7.564, 13.713], [7.825, 0.012, 17.773], [6.499, 9.193, 14.927], [4.316, 0.055, 13.249], [7.829, 0.355, 11.272], [2.984, 2.189, 15.956], [3.636, 0.762, 15.93], [8.079, 7.056, 14.19], [9.03, 3.605, 16.06], [7.686, 1.553, 15.859], [1.504, 2.15, 14.047], [0.533, 6.348, 17.447], [5.87, 6.589, 15.796]]}, "structure_after_r2SCAN": {"cell_angstrom": [10.5, 10.5, 28.0], "elements": "O O O O O Si O Si O O O O Si O Si O Si O Si O O O O Si O Si Si Si O Si O O O Si O Si Si O Si Si O O Si O O Si O Si O O O O O O O Si Si O O O O Si O O O O O O Si O O Si O O O O Hf O Hf Hf Hf Hf O O O O O O O Hf O O O O O O Hf O Hf Hf O O O O O O Hf O O O O Hf O Hf O O O Hf O Hf O O O O Hf O O O O O Hf Hf Hf O O Hf Hf O O Hf O Hf Hf Hf Ag O Ag Be O O Be Ag Ag O Ag O Ag", "tags": "1110100010101001100111111110100100011111110100100011001110100000010000101121112222212122212111212212111121221121212122222211221222121111121121121111111111111", "positions_angstrom": [[3.99, 2.017, 9.959], [2.512, 7.667, 9.735], [8.544, 6.318, 11.948], [7.817, 4.798, 7.901], [10.59, 4.422, 12.064], [1.522, 1.25, 6.15], [5.402, 3.393, 7.644], [4.64, 0.647, 6.281], [3.192, 6.025, 11.666], [2.52, 8.545, 5.33], [4.249, 4.808, 9.635], [1.077, 5.396, 6.63], [4.401, 0.551, 9.366], [9.558, 6.74, 7.862], [8.636, 4.002, 6.744], [9.596, 0.962, 9.395], [2.26, 7.353, 11.31], [3.071, 0.876, 6.036], [10.462, 2.067, 8.503], [5.807, 10.051, 13.022], [2.687, 8.476, 12.328], [5.866, 5.993, 11.488], [2.171, 10.851, 16.488], [10.01, 5.777, 11.37], [5.454, 10.266, 10.336], [10.325, 9.65, 13.368], [2.203, 9.985, 15.078], [1.106, 8.886, 6.047], [7.518, 6.751, 9.565], [4.436, 5.568, 5.649], [0.708, 10.421, 5.587], [0.614, 3.022, 9.657], [4.964, 9.688, 5.647], [10.241, 6.297, 6.442], [1.336, 2.779, 5.544], [6.495, 9.959, 11.538], [4.47, 5.188, 11.177], [9.019, 10.236, 14.177], [3.637, 2.451, 11.51], [9.348, 0.665, 11.011], [0.68, 6.853, 11.337], [9.58, 5.185, 9.926], [2.011, 4.146, 6.177], [10.128, 9.936, 11.749], [1.316, 8.785, 7.674], [4.153, 4.334, 8.128], [2.06, 2.803, 11.756], [5.995, 3.208, 6.119], [0.04, 7.7, 5.664], [4.352, 5.691, 7.269], [0.024, 8.082, 13.672], [9.349, 6.417, 15.308], [7.597, 3.036, 6.014], [9.241, 5.176, 5.775], [3.03, 10.192, 9.258], [0.553, 3.049, 11.266], [7.193, 6.854, 11.132], [9.753, 3.099, 7.485], [7.007, 8.398, 11.533], [5.626, 4.54, 5.254], [3.855, 8.33, 7.569], [4.02, 8.399, 5.939], [4.667, 7.1, 5.203], [5.421, 1.825, 5.515], [1.115, 1.322, 7.695], [4.005, 1.268, 12.424], [2.792, 3.655, 7.53], [5.012, 0.698, 7.865], [2.661, 8.774, 8.591], [3.067, 4.83, 5.135], [4.499, 3.773, 11.942], [8.626, 5.834, 8.83], [4.994, 8.982, 18.425], [10.227, 3.582, 17.829], [2.022, 2.656, 22.696], [7.402, 3.179, 18.472], [3.718, 10.641, 18.432], [5.463, 6.361, 19.084], [7.271, 9.053, 22.269], [2.02, 6.467, 21.174], [0.271, 9.054, 22.272], [0.272, 3.803, 22.271], [7.272, 7.58, 20.881], [8.915, 6.029, 18.92], [0.27, 10.305, 20.687], [0.016, 2.033, 15.609], [0.272, 2.332, 20.882], [5.522, 7.908, 22.695], [0.272, 5.055, 20.689], [6.95, 5.027, 18.544], [9.019, 10.347, 22.643], [3.841, 6.512, 16.757], [5.251, 3.945, 17.058], [2.086, 6.386, 19.154], [9.02, 2.656, 22.695], [7.169, 8.53, 16.829], [3.772, 9.053, 22.273], [7.27, 2.33, 20.881], [6.343, 2.139, 17.218], [5.52, 6.467, 21.173], [5.591, 0.93, 19.071], [4.642, 1.015, 16.798], [7.413, 5.834, 16.834], [1.11, 10.453, 13.991], [2.021, 7.906, 22.698], [2.149, 4.131, 17.838], [5.52, 1.218, 21.171], [9.021, 7.906, 22.697], [10.065, 9.083, 16.524], [2.338, 9.016, 18.497], [3.769, 5.053, 20.69], [0.291, 9.512, 18.374], [7.27, 10.304, 20.686], [3.72, 7.365, 18.515], [3.769, 10.303, 20.688], [2.169, 1.337, 18.97], [2.018, 10.348, 22.646], [2.02, 1.218, 21.172], [0.271, 7.581, 20.882], [9.021, 1.218, 21.17], [5.521, 2.657, 22.696], [5.52, 5.099, 22.648], [2.007, 5.421, 15.023], [10.264, 0.811, 17.885], [7.271, 3.802, 22.272], [3.771, 2.331, 20.883], [8.919, 8.758, 18.836], [3.771, 7.579, 20.885], [7.269, 5.054, 20.688], [2.018, 5.098, 22.648], [9.115, 0.702, 15.991], [9.021, 6.467, 21.173], [8.813, 7.306, 17.139], [9.933, 1.991, 11.76], [3.674, 10.552, 14.624], [3.396, 4.514, 16.405], [6.964, 9.599, 18.636], [9.02, 5.096, 22.645], [2.23, 8.429, 15.403], [0.812, 6.989, 15.251], [5.521, 10.348, 22.645], [1.177, 2.274, 17.299], [0.448, 5.217, 18.584], [3.771, 3.802, 22.273], [3.878, 7.479, 13.907], [7.664, 0.497, 17.53], [6.365, 9.438, 15.044], [4.408, 0.182, 13.278], [7.768, 0.431, 11.28], [2.855, 2.675, 15.773], [3.506, 1.256, 15.796], [8.104, 7.648, 13.97], [8.829, 4.13, 15.657], [7.619, 2.082, 15.655], [0.945, 3.492, 14.258], [0.383, 6.757, 17.271], [5.774, 6.794, 15.737]]}, "run_times": ["melt and quench of 2 cells with the learned potential PET-MAD, 64 runs (157 atoms): 2,013 to 5,368 s each on 4 vCPUs (AMD EPYC, Intel Xeon).", "r²SCAN relaxation, 124 runs (157 atoms): 107 to 749 s each on 16 vCPUs (AMD EPYC, Intel Xeon).", "HSE06 single point, 4 runs (157 atoms): 592 to 692 s each on 16 vCPUs (AMD EPYC)."]}